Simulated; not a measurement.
{"formula": "NpS4Cl4", "space_group": "C2/m", "property": "band gap", "method": {"name": "HSE06, without phonons or spin–orbit coupling", "program": "dft", "known_error": "We have no test on such magnets, and in our tests on four magnetic dioxides of actinides HSE06 missed the measured gap by 0.3 eV on average."}, "notes": ["The least direct gap is taken within one spin.", "HSE06's band edges were sought on its k-mesh, at points where the ground state's bands lie at or near their edges, and where its own levels pointed to a narrower gap. So a place that symmetry doesn't fix is usually taken from those bands, and is only rough.", "HSE06 with spin–orbit coupling isn't set up here for magnets.", "Spin–orbit coupling, which is left out, splits a partly filled f shell, and may change this gap markedly.", "Coordinates of k are in the reciprocal axes of the conventional cell.", "The remaining notes are on the crystal's structure and ground state.", "A partly filled 5f shell has several states in r²SCAN, and a calculation can end in one that is up to 0.1 eV per atom above the lowest, with another gap and another ranking of the magnetic orders.", "The ground state's moments on neptunium are the spins alone, without the orbital moments that spin–orbit coupling brings. The real moments on neptunium, and their order, may be quite different, or they may vanish.", "The ground state's two gaps alone don't show whether spin–orbit coupling has inverted the bands.", "r²SCAN+rVV10 can give a metal moments that are too large, or that the real one lacks, and can choose the wrong order."], "caution": "The crystal's structure or ground state is in some doubt; see the notes after the results.", "values": {"band_gap_eV": 0.82, "gap_type": "indirect", "valence_top_at": "Γ", "conduction_bottom_at": "near k = (0.39, 0.41, 0.23)", "least_direct_gap_eV": 0.96, "least_direct_gap_at": "Γ", "band_gap_with_spin_orbit_eV": null}, "structure": {"cell": {"a": 12.278, "b": 4.019, "c": 10.153, "beta": 100.38}, "sites": [["Np", "2a", 0, 0, 0], ["S", "4i", 0.2442, 0, 0.3689], ["S", "4i", 0.3604, 0, 0.518], ["Cl", "4i", 0.0437, 0, 0.7698], ["Cl", "4i", 0.3543, 0, 0.9313]], "relaxed_in": "r²SCAN+rVV10", "starting_structure": "a calculated one from the Alexandria database"}, "ground_state": {"method": "r²SCAN+rVV10", "program": "dft", "energy_above_hull_meV_per_atom": 62, "band_gap_eV": 0.0, "band_gap_with_spin_orbit_eV": 0.06, "magnetic_order": "ferromagnetic", "kind_of_order_is_decided_in_this_method": false}, "notes_on_the_results": {"notes": ["Both edges belong to the majority spin.", "The structure was relaxed as a metal's, since r²SCAN+rVV10 leaves it no gap.", "The remaining notes are on the crystal's structure and ground state.", "The crystal's relaxation moved far from the starting structure.", "The crystal's relaxation began in space group P-1 with 9 atoms in the primitive cell, and ended within 0.03 Å of the higher symmetry of space group C2/m.", "The magnetic order is undecided, since the lowest states are too close to rank with confidence.", "r²SCAN puts the filled 5f levels of neptunium too high and the empty ones too low, which can close a gap, and then makes its magnetic order unreliable. Such salts are usually insulators, so the real crystal may well have a gap."]}, "run_times": {"this_property": ["HSE06 single point with band energies, 3 runs (9 atoms, 84 k-points, spin-polarised): from 6.5 min to 9.3 min (both of those: bands at 9 k-points) on 32 vCPUs (Intel Xeon), summing to 23 min.", "PBEsol+U single point, with its SCF unconverged (9 atoms, 16 k-points, spin-polarised): 39 s on 4 vCPUs (Intel Xeon).", "PBEsol+U single point, 2 runs (9 atoms, 16 k-points, spin-polarised): 22 s to 2.6 min each on 4 vCPUs (Intel Xeon).", "PBEsol+U search for the lowest filling of the orbitals (9 atoms, 16 k-points, spin-polarised, light settings): 3.6 min on 4 vCPUs (Intel Xeon).", "Together these used 13 vCPU-hours."]}}